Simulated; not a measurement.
{"formula": "Ba2MgWO6", "space_group": "Fm-3m", "property": "the electronic and static permittivities, Born charges and optical vibrations at Γ", "method": {"name": "the dielectric response, starting from the crystal as relaxed in PBEsol", "program": "our DFT code", "run_in": "PBEsol", "as_run": ["Our DFT code calculated the response to a field and the vibrations at Γ by perturbation theory in PBEsol, for the relaxed crystal."], "by_quantity": ["birefringence: PBEsol, of the electrons alone, at long wavelengths; in size", "refractive index: PBEsol, of the electrons alone, at long wavelengths"], "in_general": "Perturbation theory gives the electronic permittivity and, except in most magnets, the Born charges. Where it can't take the ground state's functional, another stands in. Harmonic vibrations give the ions' part. Against measurements, r²SCAN's electronic permittivity was typically 5% off (HSE06's 2%), at worst 31% high or 66% low, and the top frequency 3%. Across 120 crystals, r²SCAN's static permittivity was typically 4% off below 20, and 21% above. Our DFT code gives the electrons' response and force constants. A repeat uses VASP. Our own scripts take slopes where runs give only forces or Berry phases, impose symmetry and sum rules, find the modes, and apply Gonze and Lee's formulas."}, "notes": ["Our DFT code calculated the response to a field and the vibrations at Γ by perturbation theory in PBEsol, for the relaxed crystal."], "values": {"electronic_permittivity": 4.62, "static_permittivity": 22.3, "refractive_index": 2.15, "birefringence": 0, "lowest_optical_vibration_at_Γ_in_cm⁻¹": 117, "highest_vibration_at_Γ_without_the_longitudinal_shift_in_cm⁻¹": 806, "highest_vibration_at_Γ_with_the_longitudinal_shift_in_cm⁻¹": 806}, "structure": {"cell": {"a": 8.069}, "sites": [["Ba", "8c", 0.25, 0.25, 0.25], ["Mg", "4a", 0, 0, 0], ["W", "4b", 0.5, 0.5, 0.5], ["O", "24e", 0.261, 0, 0]], "relaxed_in": "PBEsol", "starting_structure": "a measured one from the Crystallography Open Database"}, "notes_on_the_results": {"notes": ["Electronic permittivity ε∞, with the ions held: 4.62. Well below the gap and above the vibrations, the mean gives a refractive index of 2.150.", "Born charges in e, as means over directions: Ba +2.83, Mg +2.88, W +6.51, O −2.51 (principal values −3.67, −1.93 and −1.93).", "Static permittivity, with the ions free and the cell held: 22.3. Of the 17.6 that the ions add to the mean, 9.36 comes from the vibration at 287 cm⁻¹ (kinetic energy 58% O, 25% Mg and 17% W) and 7.32 from that at 129 cm⁻¹ (52% Ba, 28% W and 19% O). The polar vibrations' mean frequency, weighted by what each adds and taken over inverse squares, is 178 cm⁻¹.", "Optical vibrations at Γ, without the longitudinal shift, in cm⁻¹: 117 (×3), 121 (×3), 129* (×3), 254 (×3), 287* (×3), 326* (×3), 423 (×3), 567 (×2), 596* (×3), 806. Those marked * are infrared-active. The lowest one's kinetic energy is 100% Ba, and the highest one's 100% O. With the field that a long polar wave brings, the polar vibrations reach 703 cm⁻¹ at most, so the highest frequency is still the 806 of one that isn't polar."]}, "run_times": {"this_calculation": ["Our DFT code, PBEsol DFPT Γ-point phonons, permittivity and Born charges with their ground state (10 atoms, 5×5×5 k-mesh, 6×6×6 k-mesh for the field's response in a reduced basis): 89 s on 4 vCPUs (AMD EPYC)."]}}